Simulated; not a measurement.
{"formula": "Fe4NiPt4", "space_group": "I4/mmm", "property": "Bader charges", "method": {"name": "r²SCAN, with Bader's analysis of the density", "program": "our DFT code", "known_error": "In our tests on over 100 crystals, our DFT code's and VASP's mean charges of an element differed by 0.01 e in the median, and by about 0.3 e at most, in perchlorates, where our DFT code's match a calculation with all the electrons."}, "notes": ["A Bader charge is not an oxidation state: in a salt it's usually smaller, and in an alloy it also counts how the atoms share the space.", "Our own script averages the atoms' charges, and gives any maximum of the density on a bond between two like atoms of a non-metal or metalloid to those atoms.", "Electrons between the atoms, as in an electride, count as an atom's unless the density has a maximum there.", "The values leave out spin–orbit coupling.", "The remaining notes are on the crystal's structure and ground state.", "r²SCAN puts the magnetic metals Cr, Fe and Co too low in energy beside many of their compounds, so one that has been made can seem unstable, most of all where that element is among its competing phases.", "r²SCAN can give a metal moments that are too large, or that the real one lacks, and can choose the wrong order."], "values": {"mean_charges_e": {"Fe": 0.6, "Ni": 0.28, "Pt": -0.67}, "mean_basin_volumes_Å3": {"Fe": 10.9, "Ni": 10.3, "Pt": 17.2}}, "structure": {"cell": {"a": 8.205, "c": 3.642}, "sites": [["Fe", "8i", 0.3325, 0, 0], ["Ni", "2a", 0, 0, 0], ["Pt", "8h", 0.3359, 0.3359, 0]], "relaxed_in": "r²SCAN", "starting_structure": "a calculated one from the Alexandria database"}, "ground_state": {"method": "r²SCAN", "program": "our DFT code", "energy_above_hull_meV_per_atom": 88, "magnetic_order": "ferromagnetic"}, "run_times": {"this_property": ["Our DFT code, r²SCAN single point with Bader charges (9 atoms, 1,029 k-points, spin-polarised): 35 s on 16 vCPUs (AMD EPYC)."]}}